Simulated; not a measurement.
{"material": "amorphous SiO₂/largely crystalline HfO₂ with an oxide layer of 75% Ca and 25% Zr", "family": "dipole layers between amorphous silica and largely crystalline hafnia", "design": {"dopant": "Ca", "codopant": "Zr", "share": 25}, "added_cations_1e14_per_cm2": {"Ca": 5.44, "Zr": 1.81}, "method": "Learned potentials made this structure. NEP89 quenched the two films, and PET-MAD relaxed them, and then, with every mass set to 25 u, melted the middle of the stack at 5000 K, held it at 3200 K for 4.5 ps, cooled it to 1400 K in 9 ps and then to 100 K, and relaxed it. r²SCAN at 500 eV (PAW, Γ point, dipole correction) then relaxed it for up to 12 steps, towards 0.12 eV/Å. Atoms tagged 0 stayed where the potentials put them, and those tagged 2 moved as one body. The undoped stacks' and crystalline oxides' values were calculated beforehand in the DFT code, with the same PAW files. A threshold shift is the vacuum step of a blank, which is the same stack with a layer of HfO₂, less this stack's.", "check_against_measurements": "This method missed its check: for six elements, differences between mean shifts were 0.32 V off, where 0.25 was allowed and predicting no change gives 0.44. That supports a large change's direction, and not its size. The other quantities are unchecked. No measured shift was compared for Ca. No measured shift was compared for Zr.", "limits": "There is no silicon channel, gate metal or fixed charge, and the layer was put at the interface by hand. The potentials have no explicit long-range electrostatics. PET-MAD's energies favour large dipoles more than r²SCAN's do, so it probably exaggerates differences between layers. The slab's free faces can set its gap. The melt's height is fixed by an assumed volume for each oxide, which the added thickness mostly repeats.", "note": "This is one small glass. Its step scatters from glass to glass by 0.6 to 1.2 V, depending on the layer, so only the mean of many is a prediction. A state's shares are as the DFT code divides it among the atoms, and another division would give other shares.", "zero_of_the_shifts": "The blank only adds HfO₂ to HfO₂, which should shift nothing, yet its vacuum step lies 0.26 ± 0.05 V from that of the stack with no layer, for an unknown cause. So the zero of these shifts is unsure by about that much, and those from the blank were mostly more negative than the measured ones.", "threshold_shift_of_all_cells_V": {"mean": -0.646, "standard_error": 0.07, "cells": 127, "mean_from_the_stack_with_no_layer": -0.382}, "r2SCAN": {"vacuum_step_hafnia_less_silica_eV": -0.113, "slab_gap_eV": 3.953, "highest_filled_state_shares": {"Si": 0.0, "O": 0.95, "Hf": 0.04, "Zr": 0.0, "Ca": 0.0}, "lowest_empty_state_shares": {"Si": 0.14, "O": 0.62, "Hf": 0.01, "Zr": 0.16, "Ca": 0.07}, "threshold_shift_V": -1.306, "largest_force_left_eV_per_angstrom": 0.101, "dopants": {"Ca": {"effective_coordination_number": 4.88, "oxygen_bond_angstrom": 2.356, "share_of_its_oxygens_on_Si": 0.55, "share_of_its_oxygens_on_Hf": 0.59}, "Zr": {"effective_coordination_number": 4.32, "oxygen_bond_angstrom": 2.012, "share_of_its_oxygens_on_Si": 0.78, "share_of_its_oxygens_on_Hf": 0.11}}, "Si_O_Si_bridges": 38, "oxygens_on_one_Si": 20, "O_O_bonds": 0}, "structure_from_the_learned_potentials": {"cell_angstrom": [10.5, 10.5, 29.0], "elements": "Si O O Si Si Si Si O O Si Si O Si O O O O O O Si O O Si O O O O Si O Si O Si O O O O O O Si O O O Si O Si O Si Si O Si O Si Si O O Si O O O O O O O Si O Si O O O O O O O O O Hf Hf Hf O O O Hf O Hf O Hf O Hf Hf Hf O O O Hf O O Hf Hf O O Hf Hf O O O Hf O O Hf O O Hf O O O O O Hf Hf O O Hf O O Hf O O Hf Hf O O O O O O O O O O O Hf O O O Zr Ca O O Ca O Ca Zr O O Ca O O O O O Ca Ca", "tags": "000110000011010101110110011001011111011101001111100011011110010010101010121212222212222122112112112121211122111211212122112212222111211211211122111111111111111111", "positions_angstrom": [[0.76, 0.581, 5.997], [4.452, 4.374, 8.162], [8.65, 3.185, 6.886], [4.592, 4.422, 12.134], [10.092, 4.516, 10.628], [4.683, 7.5, 6.696], [5.706, 1.906, 6.089], [0.191, 9.733, 6.703], [2.17, 0.05, 5.344], [8.631, 1.666, 6.296], [5.98, 8.543, 10.02], [10.261, 10.417, 14.754], [9.533, 9.768, 7.846], [4.124, 7.862, 13.656], [4.379, 6.017, 6.083], [0.635, 3.348, 11.047], [1.183, 1.844, 6.922], [1.032, 0.249, 11.277], [8.73, 4.594, 11.484], [5.568, 2.984, 16.781], [5.341, 3.475, 5.824], [5.727, 9.932, 9.188], [7.611, 4.947, 12.61], [3.704, 10.429, 7.599], [3.813, 7.754, 8.052], [6.384, 0.932, 12.295], [0.35, 5.968, 10.781], [9.352, 4.511, 7.489], [2.787, 3.875, 6.186], [2.938, 6.779, 13.452], [4.206, 8.718, 5.706], [6.22, 1.126, 18.985], [10.183, 10.008, 9.27], [6.093, 5.02, 11.867], [1.356, 1.164, 16.336], [6.515, 4.272, 16.446], [7.197, 1.58, 5.546], [6.698, 8.93, 11.423], [3.324, 4.332, 9.301], [4.494, 7.949, 10.478], [8.646, 0.603, 7.539], [4.719, 3.306, 13.265], [1.56, 3.396, 7.133], [2.054, 3.38, 8.678], [3.286, 7.415, 9.511], [3.506, 5.512, 12.594], [0.903, 7.426, 11.107], [1.174, 10.221, 15.54], [1.87, 8.074, 9.932], [7.62, 7.162, 7.845], [9.89, 1.242, 5.303], [4.726, 0.668, 8.629], [7.416, 10.193, 12.18], [3.832, 3.75, 10.743], [8.622, 8.436, 7.842], [10.162, 10.006, 10.874], [6.891, 7.336, 9.339], [3.769, 1.225, 9.794], [2.864, 1.57, 12.577], [9.582, 4.357, 9.086], [0.354, 4.46, 6.854], [10.186, 8.453, 11.36], [4.675, 0.869, 5.369], [4.265, 4.461, 6.538], [8.788, 0.148, 11.438], [3.661, 10.243, 5.974], [2.923, 5.846, 9.605], [8.454, 5.859, 7.26], [1.863, 7.545, 12.411], [5.608, 1.663, 7.706], [7.952, 6.193, 13.526], [6.298, 7.531, 6.958], [2.374, 5.071, 19.82], [6.616, 1.487, 23.694], [0.037, 10.26, 18.25], [5.178, 1.486, 22.169], [6.748, 8.543, 17.515], [10.434, 4.981, 22.164], [6.291, 10.235, 21.882], [9.061, 4.98, 23.633], [3.765, 6.741, 21.689], [10.428, 1.485, 22.166], [4.967, 2.137, 15.568], [5.176, 8.487, 22.174], [3.763, 10.239, 21.686], [7.764, 10.234, 23.266], [9.023, 3.226, 21.681], [3.551, 6.812, 19.594], [7.766, 6.733, 23.267], [7.767, 3.23, 23.264], [4.849, 8.422, 20.126], [1.864, 3.402, 18.023], [3.805, 8.491, 23.646], [0.866, 5.186, 18.112], [7.581, 4.776, 19.506], [9.016, 6.736, 21.682], [3.717, 10.057, 19.528], [8.95, 10.136, 19.507], [1.364, 8.486, 23.694], [9.628, 2.78, 17.875], [2.514, 6.736, 23.271], [8.78, 3.162, 19.616], [6.3, 3.234, 21.873], [2.512, 1.42, 19.49], [8.192, 8.252, 15.888], [3.372, 3.367, 19.532], [1.05, 3.233, 21.874], [6.622, 4.982, 23.694], [0.872, 1.639, 18.265], [7.708, 8.524, 19.539], [7.68, 1.553, 15.225], [2.516, 3.233, 23.268], [5.58, 10.238, 18.476], [0.989, 8.76, 16.253], [1.043, 6.735, 21.88], [2.342, 8.46, 19.989], [1.041, 10.236, 21.88], [8.762, 6.764, 19.502], [2.512, 10.237, 23.27], [9.057, 8.486, 23.637], [10.172, 8.472, 20.062], [8.472, 10.197, 15.505], [3.807, 1.486, 23.643], [3.772, 3.232, 21.685], [6.032, 5.293, 18.256], [6.292, 6.736, 21.883], [1.37, 4.983, 23.694], [10.428, 8.486, 22.166], [5.183, 4.983, 22.17], [6.529, 2.158, 17.788], [7.617, 1.294, 19.811], [10.116, 4.89, 19.832], [9.013, 10.236, 21.68], [7.476, 6.639, 17.875], [4.496, 3.685, 17.794], [6.617, 8.485, 23.697], [2.836, 9.6, 17.834], [8.024, 10.216, 17.556], [1.364, 1.489, 23.695], [10.182, 1.554, 20.063], [1.09, 8.505, 18.394], [2.191, 6.756, 17.914], [3.81, 4.984, 23.639], [9.057, 1.48, 23.639], [6.321, 2.15, 13.874], [8.74, 3.596, 15.866], [2.142, 6.482, 14.787], [4.912, 5.018, 19.992], [3.051, 9.698, 12.58], [5.581, 8.744, 15.996], [3.426, 8.124, 16.082], [2.136, 1.932, 10.905], [10.467, 4.944, 16.355], [7.648, 9.671, 13.68], [10.249, 6.964, 15.449], [10.15, 6.972, 18.07], [4.878, 6.881, 17.981], [7.598, 3.619, 13.584], [5.009, 1.635, 19.972], [2.503, 10.189, 14.627], [6.476, 7.761, 14.179], [2.857, 2.076, 14.741]]}, "structure_after_r2SCAN": {"cell_angstrom": [10.5, 10.5, 29.0], "elements": "Si O O Si Si Si Si O O Si Si O Si O O O O O O Si O O Si O O O O Si O Si O Si O O O O O O Si O O O Si O Si O Si Si O Si O Si Si O O Si O O O O O O O Si O Si O O O O O O O O O Hf Hf Hf O O O Hf O Hf O Hf O Hf Hf Hf O O O Hf O O Hf Hf O O Hf Hf O O O Hf O O Hf O O Hf O O O O O Hf Hf O O Hf O O Hf O O Hf Hf O O O O O O O O O O O Hf O O O Zr Ca O O Ca O Ca Zr O O Ca O O O O O Ca Ca", "tags": "000110000011010101110110011001011111011101001111100011011110010010101010121212222212222122112112112121211122111211212122112212222111211211211122111111111111111111", "positions_angstrom": [[0.76, 0.581, 5.997], [4.452, 4.374, 8.162], [8.65, 3.185, 6.886], [4.607, 4.324, 12.134], [10.099, 4.435, 10.63], [4.683, 7.5, 6.696], [5.706, 1.906, 6.089], [0.191, 9.733, 6.703], [2.17, 0.05, 5.344], [8.631, 1.666, 6.296], [5.99, 8.55, 10.012], [10.213, 10.206, 14.83], [9.533, 9.768, 7.846], [4.116, 7.774, 13.651], [4.379, 6.017, 6.083], [0.626, 3.243, 11.022], [1.183, 1.844, 6.922], [1.082, 0.119, 11.292], [8.749, 4.479, 11.496], [5.561, 2.749, 16.822], [5.341, 3.475, 5.824], [5.728, 9.927, 9.166], [7.613, 4.867, 12.594], [3.704, 10.429, 7.599], [3.813, 7.754, 8.052], [6.454, 0.921, 12.306], [0.39, 5.86, 10.799], [9.352, 4.511, 7.489], [2.787, 3.875, 6.186], [2.948, 6.676, 13.448], [4.206, 8.718, 5.706], [6.219, 0.889, 19.03], [10.167, 10.009, 9.278], [6.109, 4.886, 11.82], [1.334, 0.94, 16.402], [6.508, 4.035, 16.482], [7.197, 1.58, 5.546], [6.725, 8.933, 11.396], [3.335, 4.295, 9.315], [4.507, 7.953, 10.474], [8.646, 0.603, 7.539], [4.742, 3.228, 13.283], [1.56, 3.396, 7.133], [2.054, 3.38, 8.678], [3.31, 7.387, 9.518], [3.537, 5.438, 12.564], [0.919, 7.33, 11.103], [1.141, 10.016, 15.588], [1.872, 8.005, 9.927], [7.62, 7.162, 7.845], [9.89, 1.242, 5.303], [4.726, 0.668, 8.629], [7.444, 10.148, 12.218], [3.827, 3.673, 10.745], [8.622, 8.436, 7.842], [10.189, 9.92, 10.884], [6.89, 7.334, 9.331], [3.77, 1.204, 9.797], [2.863, 1.489, 12.624], [9.582, 4.357, 9.086], [0.354, 4.46, 6.854], [10.187, 8.349, 11.304], [4.675, 0.869, 5.369], [4.265, 4.461, 6.538], [8.853, 0.067, 11.521], [3.661, 10.243, 5.974], [2.983, 5.815, 9.64], [8.454, 5.859, 7.26], [1.862, 7.449, 12.414], [5.608, 1.663, 7.706], [7.914, 6.173, 13.426], [6.298, 7.531, 6.958], [2.378, 4.833, 19.858], [6.609, 1.238, 23.747], [0.04, 10.021, 18.316], [5.171, 1.236, 22.221], [6.741, 8.297, 17.56], [10.427, 4.732, 22.217], [6.284, 9.985, 21.934], [9.054, 4.73, 23.685], [3.758, 6.492, 21.742], [10.421, 1.236, 22.218], [4.965, 1.95, 15.573], [5.169, 8.238, 22.227], [3.756, 9.99, 21.739], [7.757, 9.985, 23.319], [9.016, 2.976, 21.734], [3.563, 6.574, 19.643], [7.759, 6.484, 23.32], [7.76, 2.981, 23.317], [4.856, 8.168, 20.172], [1.874, 3.154, 18.081], [3.798, 8.242, 23.699], [0.892, 4.95, 18.175], [7.58, 4.527, 19.548], [9.009, 6.486, 21.735], [3.726, 9.818, 19.587], [8.943, 9.891, 19.562], [1.357, 8.237, 23.746], [9.637, 2.561, 17.934], [2.507, 6.486, 23.324], [8.784, 2.925, 19.679], [6.292, 2.984, 21.926], [2.514, 1.175, 19.557], [8.159, 8.072, 15.9], [3.377, 3.121, 19.592], [1.043, 2.984, 21.926], [6.615, 4.732, 23.747], [0.875, 1.403, 18.345], [7.716, 8.277, 19.569], [7.704, 1.433, 15.248], [2.508, 2.984, 23.32], [5.593, 9.985, 18.552], [1.004, 8.556, 16.305], [1.036, 6.486, 21.933], [2.345, 8.225, 20.038], [1.034, 9.987, 21.933], [8.771, 6.516, 19.547], [2.504, 9.987, 23.323], [9.05, 8.236, 23.69], [10.167, 8.221, 20.108], [8.414, 10.038, 15.563], [3.8, 1.237, 23.696], [3.765, 2.983, 21.738], [6.037, 5.052, 18.301], [6.284, 6.487, 21.936], [1.363, 4.734, 23.746], [10.421, 8.237, 22.219], [5.176, 4.734, 22.222], [6.514, 1.89, 17.802], [7.613, 1.057, 19.856], [10.118, 4.656, 19.883], [9.006, 9.987, 21.732], [7.494, 6.39, 17.906], [4.496, 3.437, 17.843], [6.61, 8.235, 23.749], [2.849, 9.371, 17.892], [8.012, 10.002, 17.602], [1.357, 1.24, 23.748], [10.182, 1.32, 20.112], [1.093, 8.27, 18.458], [2.204, 6.53, 17.958], [3.803, 4.735, 23.691], [9.05, 1.231, 23.692], [6.357, 2.096, 13.909], [8.777, 3.41, 15.957], [2.171, 6.336, 14.78], [4.916, 4.778, 20.031], [3.028, 9.585, 12.606], [5.56, 8.556, 16.057], [3.421, 7.886, 16.161], [2.146, 1.849, 10.954], [10.521, 4.73, 16.392], [7.595, 9.58, 13.713], [10.218, 6.78, 15.559], [10.16, 6.732, 18.11], [4.897, 6.644, 18.021], [7.612, 3.588, 13.633], [5.011, 1.41, 20.012], [2.445, 10.036, 14.64], [6.449, 7.665, 14.188], [2.83, 1.875, 14.833]]}, "run_times": ["melt and quench of 2 cells with the learned potential PET-MAD, 64 runs (162 atoms): 1,955 to 5,903 s each on 4 vCPUs (AMD EPYC, Intel Xeon).", "r²SCAN relaxation, 127 runs (162 atoms): 81 to 926 s each on 16 vCPUs (AMD EPYC, Intel Xeon).", "HSE06 single point, 4 runs (162 atoms): 489 to 983 s each on 16 vCPUs (AMD EPYC, Intel Xeon)."]}